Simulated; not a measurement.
{"formula": "Se", "space_group": "C2/c", "property": "relaxed structure and formation energy", "method": {"name": "r²SCAN+rVV10", "program": "dft", "known_error": "On crystals of molecules or chains in our tests, it missed measured formation enthalpies by 0.07 eV per atom and volumes by 3% on average. Its competing phases and elements may have used any of our builds. Put on one zero, their energies agreed within 0.13 meV per atom in nine of ten, but about one magnetic run in fifty ended in another state."}, "notes": ["The hull is built from a list of measured and predicted phases of these elements, in the same method. Most of those were relaxed by a learned potential and then loosely by DFT, which in a few left the potential's cell as it was.", "The formation energy is relative to trigonal Se."], "caution": "Some of these results are doubtful; see the notes after them.", "structure": {"cell": {"a": 5.67, "b": 8.025, "c": 5.403, "beta": 110.03}, "sites": [["Se", "8f", 0.2139, 0.1413, 0.3297]], "relaxed_in": "r²SCAN+rVV10", "before_relaxation": {"source": "a calculated one from the Alexandria database", "space_group": "C2/c", "cell": {"a": 6.194, "b": 8.596, "c": 5.584, "beta": 113.66}, "sites": [["Se", "8f", 0.2016, 0.1459, 0.3302]]}}, "values": {"formation_energy_eV_per_atom": 0.074, "energy_above_hull_meV_per_atom": 74, "cohesive_energy_eV_per_atom": 2.63, "band_gap_eV": 0.47, "gap_is_direct": false, "least_direct_gap_eV": 0.62, "density_g_per_cm3": 4.54, "volume_Å3_per_atom": 28.87, "magnetic_order": "none", "dimensions_of_bonding": 1, "is_polar": false, "nearest_neighbours_Å": {"Se–Se": 2.28}, "neighbours": {"Se": "2 Se at 2.28 and 2.47 Å (100° apart)"}}, "measured": ["Measured on Se (P3121): band gap 1.8 eV (298 K).", "Measured on Se (P3121): band gap 1.85 eV.", "Measured on Se (hexagonal, P3121): band gap 1.75 eV (approximate value, optical).", "Measured on Se (P3121): cohesive energy 56.7 kcal/mol, or 2.46 eV per atom.", "Measured on Se (P3121): cohesive energy 56.7 kcal/mol.", "Measured on Se (hexagonal, P3121): cohesive energy 2.25 eV per atom.", "Measured on Se (gray, hexagonal, P3121): density 4.809 g/cm³.", "Measured on Se (phase not stated): density 4.82 g/cm³ (one of two values).", "Measured on Se (α, blue, hexagonal, P3121): density 4.79 g/cm³ (293 K).", "Measured on Se (amorphous): formation enthalpy 5 kJ/mol, or 0.052 eV/atom (relative to trigonal Se).", "Measured on Se (amorphous, vitreous): formation enthalpy 5 kJ/mol (298 K).", "Measured on Se (amorphous): formation enthalpy 1.2 kcal/mol (298 K, glassy).", "Measured on Se (P3221): smallest direct gap 1.95 eV (at an unstated temperature).", "Measured on Se (P21/c): volume 30.28 Å³/atom (diffraction).", "Measured on Se (P21/c): volume 30.13 Å³/atom (diffraction)."], "notes_on_the_results": {"notes": ["DFT reaches this structure both by itself and after a learned potential has taken the relaxation's first steps. No distortion of lower symmetry was looked for, except any that an order of spins or orbitals brings, so the crystal may be unstable against one.", "With a gap as narrow as this crystal's, r²SCAN+rVV10 can put the wrong valley lowest, as it does in Ge.", "The strongest bonds, judged by their lengths, form chains, and the shortest contact between those is Se–Se at 3.53 Å.", "Another structure of this formula, a measured one (COD 9008579) in space group P3_221, lies 74 meV per atom below the crystal. That structure has a formation energy of 0.000 eV per atom and 26.8 Å³ per atom, and is listed with 3 atoms in its primitive cell. On its own mesh of k-points, that structure's gap is 1.1 eV in r²SCAN+rVV10.", "No moments survive from a start with parallel spins.", "The band gap is indirect, from the zone-boundary point k = (0.5, 0.5, −0.5) to a point near k = (0.55, 0, −0.32). The least direct gap lies at a point near k = (0.54, 0, −0.34). Here k is in the reciprocal axes of the conventional cell.", "In r²SCAN+rVV10, a gap as narrow as this crystal's is often half the real one, or less."]}, "run_times": {"relaxation_and_ground_state": ["The learned potential PET-MAD, first guess at the structure, which DFT may not use (4 atoms): 11 s on 4 vCPUs (Intel Xeon).", "r²SCAN+rVV10 single point, 2 runs (4 atoms, 84 k-points, spin-polarised): 8 to 15 s each on 4 vCPUs (Intel Xeon).", "r²SCAN+rVV10 relaxation, 4 runs (4 atoms): from 12 s (45 k-points, 9 steps) to 15 s (63 k-points, 7 steps) on 4 vCPUs (Intel Xeon), summing to 57 s.", "r²SCAN+rVV10 relaxation (4 atoms, 384 k-points, 8 steps): 18 s on 16 vCPUs (Intel Xeon).", "r²SCAN+rVV10 single point with band energies (4 atoms, 192 k-points, bands at 337 k-points): 10 s on 16 vCPUs (Intel Xeon).", "r²SCAN+rVV10 single point with band energies, 2 runs (4 atoms, 192 k-points): 8 s (bands at 10 k-points) and 11 s (bands at 37 k-points) on 4 vCPUs (Intel Xeon).", "Together these used 15 vCPU-minutes."]}}